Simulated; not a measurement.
{"formula": "ScZr7", "space_group": "Fm-3m", "property": "relaxed structure and formation energy", "method": {"name": "r²SCAN", "program": "dft", "known_error": "On alloys and other crystals with few anions or none in our tests, it missed measured formation enthalpies by 0.05 eV per atom and volumes by 1.5% on average. Its competing phases and elements may have used any of our builds. Put on one zero, their energies agreed within 0.13 meV per atom in nine of ten, but about one magnetic run in fifty ended in another state."}, "notes": ["A learned potential took the relaxation's first steps, and DFT finished it. No distortion of lower symmetry was looked for, except any that an order of spins or orbitals brings, so the crystal may be unstable against one.", "The hull is built from a list of measured and predicted phases of these elements, in the same method. Most of those were relaxed by a learned potential and then loosely by DFT, which in a few left the potential's cell as it was.", "In our tests the cohesive energies of 22 transition metals missed by 0.4 eV per atom on average, and a compound carries its elements' errors in proportion.", "The states at the Fermi level are averaged over about 0.1 eV.", "A label such as Zr1 counts that element's sites, in the structure's order.", "The formation energy is relative to hcp Sc (ferromagnetic in r²SCAN, unlike the real metal; the moments lower that metal by about 40 meV per Sc atom) and ω-Zr (lower in r²SCAN than its usual form)."], "structure": {"cell": {"a": 9.078}, "sites": [["Sc", "4a", 0, 0, 0], ["Zr", "4b", 0.5, 0.5, 0.5], ["Zr", "24d", 0, 0.25, 0.25]], "relaxed_in": "r²SCAN", "before_relaxation": {"source": "a calculated one from the Alexandria database", "space_group": "Fm-3m", "cell": {"a": 9.06}, "sites": [["Sc", "4a", 0, 0, 0], ["Zr", "4b", 0.5, 0.5, 0.5], ["Zr", "24d", 0, 0.25, 0.25]]}}, "values": {"formation_energy_eV_per_atom": 0.068, "energy_above_hull_meV_per_atom": 88, "cohesive_energy_eV_per_atom": 5.41, "band_gap_eV": 0.0, "states_at_fermi_level_per_eV_per_atom": 1.43, "unenhanced_sommerfeld_coefficient_mJ_per_K2_per_mol_of_atoms": 3.37, "density_g_per_cm3": 6.07, "volume_Å3_per_atom": 23.38, "magnetic_order": "none", "dimensions_of_bonding": 3, "is_polar": false, "nearest_neighbours_Å": {"Sc–Zr": 3.21, "Zr–Zr": 3.21}, "neighbours": {"Sc": "12 Zr at 3.21 Å [cuboctahedron]", "Zr1": "12 Zr at 3.21 Å [cuboctahedron]", "Zr2": "2 Sc at 3.21 Å and 10 Zr at 3.21 Å [cuboctahedron]"}, "lowest_mixture_of_other_formulas": [{"formula": "ScZr8", "space_group": "P6/mmm", "share_of_atoms": 0.984, "formation_energy_eV_per_atom": -0.02, "structure_is_by_analogy": true}, {"formula": "Sc", "share_of_atoms": 0.016}], "energy_above_that_mixture_meV_per_atom": 88}, "notes_on_the_results": {"notes": ["Another structure of this formula, one from Alexandria in space group Immm, lies 62 meV per atom below the crystal. That structure has a formation energy of 0.006 eV per atom and 23.5 Å³ per atom, and is listed with 8 atoms in its primitive cell. On its own mesh of k-points, that structure's gap is zero in r²SCAN.", "No lower state came from starting with parallel or opposed spins."]}, "run_times": {"relaxation_and_ground_state": ["The learned potential PET-MAD, first guess at the structure, which DFT may not use (8 atoms): 17 s on 4 vCPUs (AMD EPYC).", "r²SCAN single point, 17 runs: from 4 s (8 atoms, 6×6×6 k-mesh, light settings) to 2.2 min (16 atoms, 108 k-points, spin-polarised, light settings) on 4 vCPUs (Intel Xeon), summing to 5.4 min.", "r²SCAN relaxation (8 atoms, 6×6×6 k-mesh, 4 steps): 18 s on 4 vCPUs (Intel Xeon).", "r²SCAN single point with band energies (8 atoms, 6×6×6 k-mesh, bands at 51 k-points): 8 s on 4 vCPUs (Intel Xeon).", "Together these used 25 vCPU-minutes."]}}